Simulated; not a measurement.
{"formula": "HfTiMn2", "space_group": "Fm-3m", "property": "magnetic ground state among collinear orders", "method": {"name": "r²SCAN", "program": "dft", "known_error": "On metals of V to Ni other than oxides and halides in our tests, it told rightly whether a magnet has a net moment or is an antiferromagnet in 82 of 96, made strong magnets' net moments 14% too large on average, and gave moments to 13 of 22 that have no magnetic order. Its competing phases and elements may have used any of our builds. Put on one zero, their energies agreed within 0.13 meV per atom in nine of ten, but about one magnetic run in fifty ended in another state."}, "notes": ["The moments are spins alone, and a site's is that within a sphere whose radius is about 0.4 of its atom's shortest bond.", "The values with spin–orbit coupling rest on a further run, with no atom moved and the spins started along c. All the others leave it out.", "Moments that are too large can reverse the polarisation's sign, as they do in iron.", "In our tests r²SCAN made most magnetic metals' net moments too large, a few by over half. A weak moment can be several times too large, and even a large one may not be real.", "r²SCAN's large moments on Mn made several metals' volumes over 5% too large in our tests."], "caution": "Some of these results are doubtful; see the notes after them.", "structure": {"cell": {"a": 6.387}, "sites": [["Hf", "4a", 0, 0, 0], ["Ti", "4b", 0.5, 0.5, 0.5], ["Mn", "8c", 0.25, 0.25, 0.25]], "relaxed_in": "r²SCAN", "starting_structure": "a calculated one from the Alexandria database"}, "values": {"magnetic_order": "ferrimagnetic", "kind_of_order_is_decided_in_this_method": true, "net_moment_μB_per_formula_unit": 3.56, "magnetisation_T": 0.64, "site_moments_μB": {"Hf": -0.37, "Ti": -1.25, "Mn": 3.03}, "spin_polarisation_at_fermi_level_percent": -58, "with_spin_orbit": {"sizes_of_spin_moments_μB": {"Hf": 0.37, "Ti": 1.25, "Mn": 3.04}, "net_spin_moment_μB_per_formula_unit": 3.59}, "without_it_on_the_same_k_points": {"sizes_of_spin_moments_μB": {"Hf": 0.37, "Ti": 1.25, "Mn": 3.04}, "net_spin_moment_μB_per_formula_unit": 3.58}, "list_of_orders": [{"order": "the ground state's order (spins opposed in all of the Mn–Ti pairs at 2.76 Å and none of the Mn–Mn pairs at 3.19 Å)", "energy_meV_per_magnetic_atom": 0}, {"order": "spins opposed in 1/3 of the Mn–Mn pairs at 3.19 Å (no moment on Ti)", "energy_meV_per_magnetic_atom": 83}, {"order": "spins opposed in 3/4 of the Mn–Ti pairs at 2.76 Å and half of the Mn–Mn pairs at 3.19 Å (0.9 μB on Ti)", "energy_meV_per_magnetic_atom": 148}]}, "ground_state": {"method": "r²SCAN", "program": "dft", "energy_above_hull_meV_per_atom": 101}, "notes_on_the_results": {"notes": ["By their coarse meshes of k-points, the list's energies can be several meV off.", "The polarisation is averaged over about 0.1 eV, and is negative since it favours the minority spin.", "Spins are opposed in all of the Mn–Ti pairs at 2.77 Å and in none of the Mn–Mn pairs at 3.19 Å.", "This is the lowest state found from nine collinear starts. The list's distances and energies, per Ti or Mn atom, are from rougher runs with fewer k-points, on the structure relaxed from parallel spins. Some spins of a parallel start turned over by themselves, so there is no relaxed parallel state to compare with. The list leaves out further states, from +185 up."]}}